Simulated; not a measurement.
{"formula": "Ba2ErSbO6", "space_group": "Fm-3m", "property": "electronic permittivity and Born charges", "method": {"name": "HSE06 perturbation theory, with the ions held, on the structure from r²SCAN", "program": "our DFT code", "known_error": "In our tests of HSE06 on 19 crystals without moments, the electronic permittivity was typically 2% from the measured one, and at worst 35% too low, but no tested crystal had 4f in the core."}, "notes": ["The indices and the reflectance, at normal incidence, hold well below the gap and above the vibrations, and the polarisability is by Clausius and Mossotti's relation.", "Tensors have x along a and y in the plane of a and b, and a Born tensor is that of the atom at its site's listed position, with a row for each direction of the field.", "The structure's stability wasn't tested in HSE06.", "The values leave out spin–orbit coupling.", "The remaining notes are on the crystal's structure and ground state.", "Er is calculated as trivalent, with its 4f electrons held in the core, so their moment and levels are left out. Its PAW file is pslibrary's, regenerated with an added f projector that was set by agreement with VASP.", "The gap in r²SCAN is usually too narrow, but the 4f levels that are left out, above all Pr's and Tb's, can really lie inside a wide gap, and make the real one narrower still.", "The ground state's values with spin–orbit coupling are our DFT code's without it, plus the changes that VASP finds in r²SCAN, since our DFT code can't add it with our PAW files that hold 4f electrons in the core."], "structure": {"cell": {"a": 8.393}, "sites": [["Ba", "8c", 0.25, 0.25, 0.25], ["Er", "4a", 0, 0, 0], ["Sb", "4b", 0.5, 0.5, 0.5], ["O", "24e", 0.2626, 0, 0]], "relaxed_in": "r²SCAN", "starting_structure": "a measured one from the Crystallography Open Database"}, "values": {"electronic_permittivity": 3.82, "refractive_index": 1.95, "principal_refractive_indices": [1.954, 1.954, 1.954], "birefringence": 0.0, "reflectance_below_the_gap": 0.104, "electronic_polarisability_Å3_per_formula_unit": 17.1, "electronic_permittivity_tensor": [[3.82, 0, 0], [0, 3.82, 0], [0, 0, 3.82]], "born_charges_e": [{"site": "Ba", "mean": 2.73}, {"site": "Er", "mean": 4.21}, {"site": "Sb", "mean": 4.91}, {"site": "O", "mean": -2.43, "tensor": [[-3.35, 0, 0], [0, -1.97, 0], [0, 0, -1.97]]}]}, "ground_state": {"method": "r²SCAN", "program": "our DFT code", "energy_above_hull_meV_per_atom": 0, "magnetic_order_without_4f_moments": "none"}, "run_times": {"this_property": ["Our DFT code, HSE06 single point (10 atoms, 16 k-points): 14 s on 16 vCPUs (AMD EPYC).", "Our DFT code, HSE06 DFPT permittivity and Born charges with their ground state (10 atoms, 16 k-points, 32-point k-mesh for the field's response in a reduced basis, 256-point k-mesh for the sum of the electric susceptibility, 2×2×2 k-mesh for the exact exchange in that response): 5.2 min on 16 vCPUs (AMD EPYC).", "Together these used 86 vCPU-minutes."]}}